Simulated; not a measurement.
{"formula": "Co6GeSi", "space_group": "P4/mmm", "property": "electric field gradients and quadrupole couplings", "method": {"name": "r²SCAN", "program": "dft", "known_error": "In our tests on 74 crystals, none a known magnet or with a U, 83 quadrupole couplings lay typically 10% from the measured ones, but small ones can be far off, and in four salts with nearly degenerate d orbitals Fe's Mössbauer splittings were mostly 1.6 to 3 times too large."}, "notes": ["The gradients are for atoms at rest. Vzz is the tensor's principal value of largest size. A coupling is the size of eQVzz/h, for the isotope's tabulated quadrupole moment Q (Stone, IAEA, INDC(NDS)-0833, 2021). A site's number counts its element's sites in the structure's order.", "The gradients are those of the magnetic state, whose order, uneven filling of the orbitals or slight distortion can give a site a gradient or an asymmetry that the structure's symmetry forbids. Where it makes a site's atoms differ, the largest is given. An NQR line leaves out the hyperfine field of that order, which would split it.", "The remaining notes are on the crystal's structure and ground state.", "r²SCAN puts the magnetic metals Cr, Fe and Co too low in energy beside many of their compounds, so one that has been made can seem unstable, most of all where that element is among its competing phases.", "r²SCAN can give a metal moments that are too large, or that the real one lacks, and can choose the wrong order."], "caution": "Some of these results are doubtful; see the notes after them.", "structure": {"cell": {"a": 3.951, "c": 5.632}, "sites": [["Co", "1a", 0, 0, 0], ["Co", "1d", 0.5, 0.5, 0.5], ["Co", "4i", 0, 0.5, 0.2435], ["Ge", "1b", 0, 0, 0.5], ["Si", "1c", 0.5, 0.5, 0]], "relaxed_in": "r²SCAN", "starting_structure": "a calculated one from the Open Quantum Materials Database"}, "values": {"sites": {"Co1": {"Vzz_1e21_V_per_m2": -11.0, "asymmetry": 0.0, "Vzz_axis": "along c", "isotope": "59Co", "quadrupole_coupling_size_MHz": 111, "highest_NQR_line_MHz": 23.9}, "Co2": {"Vzz_1e21_V_per_m2": 3.02, "asymmetry": 0.0, "Vzz_axis": "along c", "isotope": "59Co", "quadrupole_coupling_size_MHz": 30.7, "highest_NQR_line_MHz": 6.57}, "Co3": {"Vzz_1e21_V_per_m2": 0.58, "asymmetry": 0.06, "Vzz_axis": "along c", "isotope": "59Co", "quadrupole_coupling_size_MHz": 5.91, "highest_NQR_line_MHz": 1.27}, "Ge": {"Vzz_1e21_V_per_m2": 0.18, "asymmetry": 0.0, "isotope": "73Ge", "quadrupole_coupling_size_MHz": 0.839, "highest_NQR_line_MHz": 0.14}, "Si": {"Vzz_1e21_V_per_m2": 0.0}}}, "ground_state": {"method": "r²SCAN", "program": "dft", "energy_above_hull_meV_per_atom": 15, "magnetic_order": "ferromagnetic"}, "notes_on_the_results": {"notes": ["By Löwdin's projections, Co1's d orbitals hold 7.70 electrons, and dxy + dx²−y² − (dxz + dyz)/2 − dz² is −0.40, with z along the axis of Vzz; Co2's d orbitals hold 7.78 electrons, and dxy + dx²−y² − (dxz + dyz)/2 − dz² is +0.13, with z along the axis of Vzz; Co3's d orbitals hold 7.91 electrons, and dxy + dx²−y² − (dxz + dyz)/2 − dz² is +0.01, with z along the axis of Vzz. These counts move charge from anions to cations, so they compare only between sites with like neighbours, and to about 0.03 electron. A positive imbalance makes Vzz more positive, but uneven p orbitals, which aren't counted, often outweigh it.", "At Si, Vzz is under 0.005 in size, and is counted as zero.", "At Ge, a coarser mesh of k-points may change the gradient by up to a quarter, or by 0.04 × 10²¹ V/m² where it is small."]}, "run_times": {"this_property": ["r²SCAN single point with electric field gradients, with its SCF unconverged, 2 runs (8 atoms, 4,500 k-points, spin-polarised): 4.1 to 8.4 min each on 16 vCPUs (AMD EPYC).", "r²SCAN single point with electric field gradients (8 atoms, 4,500 k-points, spin-polarised): 2.2 min on 32 vCPUs (AMD EPYC).", "r²SCAN single point with electric field gradients (8 atoms, 2,048 k-points, spin-polarised): 4.9 min on 16 vCPUs (AMD EPYC).", "r²SCAN single point, with its SCF unconverged (8 atoms, 972 k-points, spin-polarised): 4.0 min on 4 vCPUs (AMD EPYC).", "r²SCAN single point (8 atoms, 972 k-points, spin-polarised): 72 s on 16 vCPUs (AMD EPYC).", "Together these used 6.4 vCPU-hours."]}}